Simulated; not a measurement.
{"formula": "Fe3ZnAl4", "space_group": "P4/mmm", "property": "relaxed structure and formation energy", "method": {"name": "r²SCAN", "program": "dft", "known_error": "On magnetic metals in our tests, it missed measured formation enthalpies by 0.08 eV per atom and volumes by 2% on average. Its competing phases and elements may have used any of our builds. Put on one zero, their energies agreed within 0.13 meV per atom in nine of ten, but about one magnetic run in fifty ended in another state."}, "notes": ["A learned potential took the relaxation's first steps, and DFT finished it. No distortion of lower symmetry was looked for, except any that an order of spins or orbitals brings, so the crystal may be unstable against one.", "The hull is built from a list of measured and predicted phases of these elements, in the same method. Most of those were relaxed by a learned potential and then loosely by DFT, which in a few left the potential's cell as it was.", "In our tests the cohesive energies of 22 transition metals missed by 0.4 eV per atom on average, and a compound carries its elements' errors in proportion.", "The states at the Fermi level are averaged over about 0.1 eV.", "A label such as Fe1 counts that element's sites, in the structure's order.", "The formation energy is relative to ferromagnetic bcc Fe, hcp Zn and fcc Al.", "Our list of phases has no other structure of this formula, so none was compared.", "r²SCAN puts the magnetic metals Cr, Fe and Co too low in energy beside many of their compounds, so one that has been made can seem unstable, most of all where that element is among its competing phases. In our tests, the formation energies of CoSb, Co₂P, Zr₂Co, HfCo₂, FeGe, FeSi and Cr₃Si lay about 0.1 to 0.2 eV per atom above measured ones, but those of Pt's alloys with Cr or Fe (CrPt₃, FePt, FePt₃ and Fe₃Pt) lay about as far below.", "r²SCAN can give a metal moments that are too large, or that the real one lacks, and can choose the wrong order."], "caution": "Some of these results are doubtful; see the notes after them.", "structure": {"cell": {"a": 3.748, "c": 7.483}, "sites": [["Fe", "1a", 0, 0, 0], ["Fe", "1b", 0, 0, 0.5], ["Fe", "1c", 0.5, 0.5, 0], ["Zn", "1d", 0.5, 0.5, 0.5], ["Al", "4i", 0, 0.5, 0.2432]], "relaxed_in": "r²SCAN", "before_relaxation": {"source": "a calculated one from the Alexandria database", "space_group": "P4/mmm", "cell": {"a": 4.089, "c": 5.971}, "sites": [["Fe", "1a", 0, 0, 0], ["Fe", "1b", 0, 0, 0.5], ["Fe", "1c", 0.5, 0.5, 0], ["Zn", "1d", 0.5, 0.5, 0.5], ["Al", "4i", 0, 0.5, 0.229]]}}, "values": {"formation_energy_eV_per_atom": -0.163, "energy_above_hull_meV_per_atom": 56, "cohesive_energy_eV_per_atom": 3.89, "band_gap_eV": 0.0, "states_at_fermi_level_per_eV_per_atom": 0.45, "unenhanced_sommerfeld_coefficient_mJ_per_K2_per_mol_of_atoms": 1.05, "density_g_per_cm3": 5.39, "volume_Å3_per_atom": 13.14, "magnetic_order": "ferrimagnetic", "kind_of_order_is_decided_in_this_method": true, "net_moment_μB_per_formula_unit": 2.9, "dimensions_of_bonding": 3, "is_polar": false, "nearest_neighbours_Å": {"Fe–Al": 2.61, "Fe–Zn": 2.65}, "neighbours": {"Fe1": "8 Al at 2.61 Å and 4 Fe at 2.65 Å [cuboctahedron]", "Fe2": "4 Zn at 2.65 Å and 8 Al at 2.68 Å [cuboctahedron]", "Fe3": "8 Al at 2.61 Å and 4 Fe at 2.65 Å [cuboctahedron]", "Zn": "4 Fe at 2.65 Å and 8 Al at 2.68 Å [cuboctahedron]", "Al": "6 Fe (4 at 2.61 and 2 at 2.68 Å), 4 Al at 2.65 Å and 2 Zn at 2.68 Å [cuboctahedron]"}, "shortest_distances_of_other_pairs_Å": {"Zn–Zn": 3.75}, "lowest_mixture_of_other_formulas": [{"formula": "Fe3Al4", "space_group": "C2/m", "share_of_atoms": 0.875, "formation_energy_eV_per_atom": -0.251, "structure_is_by_analogy": true}, {"formula": "Zn", "share_of_atoms": 0.125}], "energy_above_that_mixture_meV_per_atom": 56}, "notes_on_the_results": {"notes": ["The crystal's relaxation moved far from the starting structure.", "Against the structure on which the magnetic orders were first compared, the lowest one's relaxation strains the crystal by up to 2.2%."]}, "run_times": {"relaxation_and_ground_state": ["The learned potential PET-OMat, first guess at the structure, which DFT may not use (8 atoms): 8 s on 4 vCPUs (AMD EPYC).", "r²SCAN single point, 4 runs (8 atoms, spin-polarised): from 28 s (384 k-points, light settings) to 2.4 min (490 k-points, light settings) on 4 vCPUs (AMD EPYC), summing to 4.9 min.", "r²SCAN relaxation, 10 runs (spin-polarised): from 5 s (8 atoms, 384 k-points, 2 steps) to 21 s (16 atoms, 192 k-points, 9 steps) on 16 vCPUs (AMD EPYC), summing to 2.2 min.", "r²SCAN single point, 22 runs: from 7 s (8 atoms, 400 k-points, light settings) to 57 s (16 atoms, 200 k-points, spin-polarised, light settings) on 4 vCPUs (AMD EPYC), summing to 5.7 min.", "r²SCAN single point, 12 runs (16 atoms, spin-polarised): from 7 s (200 k-points, light settings) to 20 s (256 k-points, light settings) on 16 vCPUs (AMD EPYC), summing to 2.4 min.", "r²SCAN single point with band energies (8 atoms, 968 k-points, bands at 205 k-points, spin-polarised): 10 s on 16 vCPUs (AMD EPYC).", "Together these used 2.0 vCPU-hours."]}}